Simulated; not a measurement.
{"formula": "Ca4MgNi3Si8O24", "space_group": "C2", "property": "electronic permittivity and Born charges", "method": {"name": "HSE06 perturbation theory, with the ions held, on the structure from r²SCAN+U (U = 2.4 eV on Ni), in its magnetic order", "program": "dft", "known_error": "In our tests of HSE06 on 15 magnetic insulators, beside four in which it gave no value or didn't finish, the electronic permittivity was typically 6% from the measured one, and no crystal's mean error was much over 10%, except in two compounds of Eu, whose values were 20 and 51% too high."}, "notes": ["The indices and the reflectance, at normal incidence, hold well below the gap and above the vibrations, and the polarisability is by Clausius and Mossotti's relation. A single permittivity is a mean over directions, and the single index and the reflectance follow from the mean electronic permittivity. The principal indices are listed lowest first, and the birefringence is their spread.", "Tensors have x along a and y in the plane of a and b, and a Born tensor is that of the atom at its site's listed position, with a row for each direction of the field. An element's sites are numbered in the structure's order.", "The structure's stability wasn't tested in HSE06.", "The remaining notes are on the crystal's structure and ground state.", "In our tests on oxides of divalent Mn or Ni, the gap in r²SCAN with a U was mostly too narrow, by up to 1.8 eV.", "r²SCAN+U can choose the wrong magnetic order, or give one to a crystal that really has none."], "values": {"electronic_permittivity": 2.98, "refractive_index": 1.73, "principal_refractive_indices": [1.708, 1.723, 1.745], "birefringence": 0.037, "reflectance_below_the_gap": 0.071, "electronic_polarisability_Å3_per_formula_unit": 41.5, "electronic_permittivity_tensor": [[2.96, 0, 0.06], [0, 2.97, 0], [0.06, 0, 3.01]], "born_charges_e": [{"site": "Ca1", "mean": 2.45, "tensor": [[2.35, 0, 0.11], [0, 2.4, 0], [0.1, 0, 2.62]]}, {"site": "Ca2", "mean": 2.44, "tensor": [[2.33, 0, 0.12], [0, 2.45, 0], [0.1, 0, 2.53]]}, {"site": "Ca3", "mean": 2.45, "tensor": [[2.36, 0, 0.15], [0, 2.44, -0.05], [0.14, -0.05, 2.55]]}, {"site": "Mg", "mean": 2.16, "tensor": [[2.15, 0, 0.02], [0, 2.2, 0], [-0.01, 0, 2.15]]}, {"site": "Ni1", "mean": 2.11, "tensor": [[2.13, 0, 0.08], [0, 2.2, 0], [0.04, 0, 2.0]]}, {"site": "Ni2", "mean": 2.12, "tensor": [[2.15, 0.01, 0.1], [0.01, 2.19, 0.04], [0.06, 0.04, 2.0]]}, {"site": "Si1", "mean": 3.26, "tensor": [[3.18, 0.28, 0.05], [0.04, 3.2, 0.15], [-0.09, 0.08, 3.42]]}, {"site": "Si2", "mean": 3.29, "tensor": [[3.24, 0.29, 0.07], [0.03, 3.2, 0.18], [0.12, 0.06, 3.43]]}, {"site": "Si3", "mean": 3.28, "tensor": [[3.26, -0.28, 0.05], [-0.03, 3.2, -0.17], [0.1, -0.05, 3.37]]}, {"site": "Si4", "mean": 3.25, "tensor": [[3.12, -0.18, -0.03], [0.13, 3.1, -0.06], [0.16, -0.07, 3.52]]}, {"site": "O1", "mean": -1.83, "tensor": [[-2.2, 0.18, -0.24], [0.12, -1.61, -0.04], [-0.28, -0.02, -1.69]]}, {"site": "O2", "mean": -1.82, "tensor": [[-2.2, -0.17, -0.23], [-0.11, -1.6, 0.04], [-0.26, 0.03, -1.67]]}, {"site": "O3", "mean": -1.81, "tensor": [[-2.11, -0.02, -0.26], [0.11, -1.51, 0.02], [-0.34, -0.03, -1.81]]}, {"site": "O4", "mean": -1.83, "tensor": [[-2.24, 0.18, -0.15], [0.12, -1.7, -0.04], [-0.09, -0.03, -1.54]]}, {"site": "O5", "mean": -1.82, "tensor": [[-1.63, 0.36, -0.16], [0.33, -1.99, 0.12], [-0.2, 0.1, -1.84]]}, {"site": "O6", "mean": -1.83, "tensor": [[-1.7, 0.55, -0.18], [0.49, -2.11, 0.15], [-0.15, 0.04, -1.67]]}, {"site": "O7", "mean": -1.84, "tensor": [[-1.69, -0.55, -0.19], [-0.48, -2.1, -0.15], [-0.14, -0.04, -1.71]]}, {"site": "O8", "mean": -1.82, "tensor": [[-1.68, -0.54, -0.19], [-0.49, -2.1, -0.17], [-0.11, -0.04, -1.69]]}, {"site": "O9", "mean": -1.91, "tensor": [[-1.6, 0.21, 0.26], [0.17, -1.82, -0.58], [0.23, -0.64, -2.31]]}, {"site": "O10", "mean": -1.92, "tensor": [[-1.57, 0.17, 0.25], [0.15, -1.8, -0.57], [0.26, -0.66, -2.38]]}, {"site": "O11", "mean": -1.92, "tensor": [[-1.58, -0.23, 0.27], [-0.19, -1.81, 0.56], [0.23, 0.65, -2.36]]}, {"site": "O12", "mean": -1.9, "tensor": [[-1.59, -0.21, 0.27], [-0.17, -1.82, 0.57], [0.26, 0.61, -2.28]]}]}, "structure": {"cell": {"a": 9.764, "b": 8.893, "c": 10.487, "beta": 105.93}, "sites": [["Ca", "2a", 0, 0.0013, 0], ["Ca", "2b", 0, 0.0004, 0.5], ["Ca", "4c", 0.001, 0.4039, 0.7484], ["Mg", "2a", 0, 0.6121, 0], ["Ni", "2b", 0, 0.6123, 0.5], ["Ni", "4c", 0.0001, 0.7937, 0.7501], ["Si", "4c", 0.2133, 0.1093, 0.7604], ["Si", "4c", 0.2129, 0.11, 0.2606], ["Si", "4c", 0.2131, 0.2958, 0.5109], ["Si", "4c", 0.2128, 0.2965, 0.0103], ["O", "4c", 0.1161, 0.616, 0.6965], ["O", "4c", 0.1159, 0.7897, 0.4464], ["O", "4c", 0.1163, 0.7901, 0.9469], ["O", "4c", 0.1159, 0.6149, 0.1962], ["O", "4c", 0.138, 0.4536, 0.9648], ["O", "4c", 0.1397, 0.4539, 0.4654], ["O", "4c", 0.1397, 0.9518, 0.215], ["O", "4c", 0.1394, 0.9516, 0.7145], ["O", "4c", 0.1487, 0.1846, 0.3779], ["O", "4c", 0.1489, 0.1843, 0.8776], ["O", "4c", 0.1489, 0.2211, 0.1277], ["O", "4c", 0.1487, 0.2211, 0.6279]], "relaxed_in": "r²SCAN+U (U = 2.4 eV on Ni)", "starting_structure": "a calculated one from the Materials Project"}, "ground_state": {"method": "r²SCAN+U", "program": "dft", "energy_above_hull_meV_per_atom": 0, "magnetic_order": "antiferromagnetic"}, "run_times": {"this_property": ["HSE06 single point (80 atoms, 4 k-points, spin-polarised): 73 s on 16 vCPUs (AMD EPYC).", "HSE06 DFPT permittivity and Born charges with their ground state (80 atoms, 4 k-points, further k-points of its own for the field's response, spin-polarised): 10 min on 32 vCPUs (AMD EPYC).", "Together these used 5.9 vCPU-hours."]}}